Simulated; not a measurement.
{"formula": "Sc2MgMo", "space_group": "Pmmm", "property": "optical response and colour of a metal", "method": {"name": "r²SCAN", "program": "dft", "known_error": "In our tests on 21 metals, its reflectance near 633 nm missed the measured one by 4 percentage points in the median, but by 19 to 28 in copper, TiN and AuAl₂, and in an earlier test by 38 in VN."}, "notes": ["The spectrum is that of independent particles, without local fields or spin–orbit coupling. The free electrons' damping isn't calculated, but taken as 0.1 eV. The transitions between bands are smeared by 0.1 eV, and their lifetimes, which would smooth peaks and dips, are left out.", "A reflectance is a flat surface's at normal incidence, and the colour is that of its mirror reflection in daylight. They and ε are means over polarisations. The film is free-standing and has that mean ε, and the sunlight is AM1.5G. The sphere is far smaller than the wavelength, and a value for a range is a mean over photon energy. The dip is the lowest clear local minimum from 390 to 750 nm, and its place is only rough.", "These are the figures of the magnetic order that is given, and can change much with that order. The plasma energy and colour can be far off if the moments are false.", "The lowest plasmon is taken as the first energy at which ε₁ rises through zero with an ε₂ under 2, or under 5 if that zero is sharp. The strongest peak of energy loss can lie far higher. Over 8 eV ε₁ often grazes zero, so the plasmon can be many eV wide, and another zero could have counted. Its energy hasn't been tested against measurement.", "The remaining notes are on the crystal's structure and ground state.", "r²SCAN can give a metal moments that are too large, or that the real one lacks, and can choose the wrong order."], "caution": "The crystal's structure or ground state is in some doubt; see the notes after the results.", "structure": {"cell": {"a": 3.32, "b": 3.389, "c": 7.554}, "sites": [["Sc", "2q", 0, 0, 0.291], ["Mg", "1f", 0.5, 0.5, 0], ["Mo", "1h", 0.5, 0.5, 0.5]], "relaxed_in": "r²SCAN", "starting_structure": "a calculated one from the Alexandria database"}, "values": {"unscreened_plasma_energy_of_free_electrons_eV": 3.77, "least_unscreened_plasma_energy_over_polarisations_eV": 3.35, "polarisation_of_plasmon_and_onset": "along a", "lowest_plasmon_eV": 12.46, "interband_onset_eV": null, "reflectance_percent": {"450 nm": 51, "550 nm": 52, "633 nm": 48, "650 nm": 48}, "permittivity_at_633_nm": {"ε1": 1.7, "ε2": 16}, "dip_in_reflectance": {"wavelength_nm": 630, "reflectance_percent": 48}, "interband_ε2": {"0.5 eV": 71, "0.75 eV": 63, "1 eV": 31, "1.25 eV": 20, "1.5 eV": 16, "2 eV": 16, "3 eV": 13, "5 eV": 6.5}, "colour_CIELAB": {"L*": 77, "a*": -4, "b*": 0, "C*": 4}, "sunlight_absorbed_by_an_opaque_piece_percent": 41, "daylight_through_a_10_nm_film_percent": 26, "width_of_hyperbolic_range_eV": 0.0, "absorption_of_a_small_sphere_in_water_um2_per_um3": {"400 to 700 nm": 17, "700 to 1350 nm": 7.0}, "mean_interband_ε2_from_800_to_2500_nm": 39}, "ground_state": {"method": "r²SCAN", "program": "dft", "energy_above_hull_meV_per_atom": 114, "magnetic_order": "antiferromagnetic"}, "notes_on_the_results": {"notes": ["The free electrons' plasma energy is 3.77 eV (4.1 along a, 3.8 along b and 3.4 along c). The plasmon is given for light polarised along a, where the crystal conducts best. That polarisation's ε₁ first rises through zero at 1.89 eV, but with an ε₂ of 17 that is too damped to count as a plasmon. The lowest zero that is sharp, or has little loss, is the plasmon at 12.46 eV.", "For light polarised along a, the ε₂ of the transitions between bands is already over 1 at 0.3 eV, the lowest energy that is looked at, so no onset is given. A clear window, in which it stays under 1 just above the plasmon, is looked for only where the plasmon lies under 5 eV.", "At 633 nm, depending on the polarisation, it reflects 51% along a, 49% along b and 43% along c, a contrast of 9 points by the unrounded values.", "The absorption of a small sphere of it in water has no strong, clear peak between 0.5 and 5 eV, but rises to 79 μm² per μm³ by 5 eV. The sphere's plasmon needs ε₁ near −3.5 and a small ε₂.", "From 2.10 eV to 3.10 eV, ε₁ is negative for one polarisation and positive for another, and that is the widest of several such stretches. But to count as hyperbolic it has to be larger in size than ε₂ in both, and no such range is 0.05 eV wide. Within that stretch it comes nearest at 2.37 eV, where ε is −5.6 + 18i along a, −2.9 + 18i along b and 5.0 + 16i along c.", "The remaining notes are on the crystal's structure and ground state.", "The crystal's structure is within 0.1 Å of space group P4/mmm.", "Against the structure on which the magnetic orders were first compared, the lowest one's relaxation strains the crystal by up to 2.6%."]}, "run_times": {"this_property": ["r²SCAN single point with independent-particle optics (8 atoms, 1,360 k-points, 680-point k-mesh for the optics, 127 bands, k·p interpolation between the k-points, spin-polarised): 2.0 min on 16 vCPUs (Intel Xeon)."]}}